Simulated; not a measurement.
{"formula": "Zr6BBi2", "space_group": "P-62m", "property": "electric field gradients and quadrupole couplings", "method": {"name": "r²SCAN", "program": "dft", "known_error": "In our tests on 74 crystals, 83 quadrupole couplings of various elements lay typically 10% from the measured ones, and within 25% four times in five, though small ones can be far off."}, "notes": ["The gradients are for atoms at rest. Vzz is the tensor's principal value of largest size. A coupling is the size of eQVzz/h, for the isotope's tabulated quadrupole moment Q (Stone, IAEA, INDC(NDS)-0833, 2021, and for Bi arXiv:2503.19488). A site's number counts its element's sites in the structure's order. The gradients are calculated with harder PAW data than usual, which can change the gradients at elements other than Bi by about a tenth.", "Spin–orbit coupling is left out, which can move the gradients at and beside Bi. In our tests it moved some heavy elements' by next to nothing, and Bi's in Bi₂Se₃ by over half."], "caution": "Some of these results are doubtful; see the notes after them.", "structure": {"cell": {"a": 7.646, "c": 3.809}, "sites": [["Zr", "3f", 0.3825, 0, 0], ["Zr", "3g", 0.7737, 0, 0.5], ["B", "1a", 0, 0, 0], ["Bi", "2d", "1/3", "2/3", 0.5]], "relaxed_in": "r²SCAN", "starting_structure": "a guess, made by putting other elements into another crystal's structure, and relaxing or resizing it with learned potentials"}, "values": {"sites": {"Zr1": {"Vzz_1e21_V_per_m2": 5.86, "asymmetry": 0.54, "isotope": "91Zr", "quadrupole_coupling_size_MHz": 24.9, "highest_NQR_line_MHz": 7.12}, "Zr2": {"Vzz_1e21_V_per_m2": -2.72, "asymmetry": 0.68, "isotope": "91Zr", "quadrupole_coupling_size_MHz": 11.6, "highest_NQR_line_MHz": 3.22}, "B": {"Vzz_1e21_V_per_m2": -0.85, "asymmetry": 0.0, "isotope": "11B", "quadrupole_coupling_size_MHz": 0.837, "highest_NQR_line_MHz": 0.419}, "Bi": {"Vzz_1e21_V_per_m2": 1.72, "asymmetry": 0.0, "Vzz_axis": "along c", "isotope": "209Bi", "quadrupole_coupling_size_MHz": 17.6, "highest_NQR_line_MHz": 2.93}}}, "ground_state": {"method": "r²SCAN", "program": "dft", "energy_above_hull_meV_per_atom": 0, "magnetic_order": "none"}, "notes_on_the_results": {"notes": ["By Löwdin's projections, Bi's p orbital along the axis of Vzz holds 1.23 electrons, and the two across it 1.25 each on average. These counts move charge from anions to cations, so they compare only between sites with like neighbours, and to about 0.03 electron. In our tests an imbalance of under 0.2 electron followed the gradient poorly.", "At Zr1, Zr2 and B, a coarser mesh of k-points may change the gradient by up to a quarter, or by 0.04 × 10²¹ V/m² where it is small."]}, "run_times": {"this_property": ["r²SCAN single point with electric field gradients (9 atoms, 2,662 k-points, 800 eV cutoff): 46 s on 16 vCPUs (AMD EPYC).", "r²SCAN single point with electric field gradients (9 atoms, 1,377 k-points, 800 eV cutoff): 89 s on 4 vCPUs (AMD EPYC).", "r²SCAN single point (9 atoms, 637 k-points): 30 s on 4 vCPUs (AMD EPYC).", "Together these used 20 vCPU-minutes."]}}